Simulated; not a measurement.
{"formula": "Ag3AuO2", "space_group": "R-3m", "property": "electronic permittivity and Born charges", "method": {"name": "HSE06 perturbation theory, with the ions held, on the structure from r²SCAN", "program": "dft", "known_error": "In our tests of HSE06 on 19 crystals without moments, the electronic permittivity was typically 2% from the measured one, and at worst 35% too low."}, "notes": ["The indices and the reflectance, at normal incidence, hold well below the gap and above the vibrations, and the polarisability is by Clausius and Mossotti's relation. A single permittivity is a mean over directions, and the single index and the reflectance follow from the mean electronic permittivity. The principal indices are listed lowest first, and the birefringence is their spread.", "Tensors have x along a and y in the plane of a and b, and a Born tensor is that of the atom at its site's listed position, with a row for each direction of the field.", "The structure's stability wasn't tested in HSE06.", "The values leave out spin–orbit coupling.", "The remaining notes are on the crystal's structure and ground state.", "r²SCAN puts Cu's and Ag's filled d levels too high, so such a compound's gap is typically 0.8 to 1.5 eV too narrow, and can close."], "caution": "Some of these results are doubtful; see the notes after them.", "structure": {"cell": {"a": 7.059, "c": 7.408}, "sites": [["Ag", "9d", 0.5, 0, 0.5], ["Au", "3b", 0, 0, 0.5], ["O", "6c", 0, 0, 0.2296]], "relaxed_in": "r²SCAN", "starting_structure": "a calculated one, made by putting other elements into a structure from the Materials Project or the Crystallography Open Database and relaxing it with the learned potential PET-OMat"}, "values": {"electronic_permittivity": 5.85, "refractive_index": 2.42, "principal_refractive_indices": [2.387, 2.387, 2.484], "birefringence": 0.097, "reflectance_below_the_gap": 0.172, "electronic_polarisability_Å3_per_formula_unit": 15.7, "electronic_permittivity_tensor": [[5.7, 0, 0], [0, 5.7, 0], [0, 0, 6.17]], "born_charges_e": [{"site": "Ag", "mean": 1.01, "tensor": [[0.62, 0, 0], [0, 1.74, 0.39], [0, 0.47, 0.68]]}, {"site": "Au", "mean": 0.35, "tensor": [[-0.76, 0, 0], [0, -0.76, 0], [0, 0, 2.55]]}, {"site": "O", "mean": -1.69, "tensor": [[-1.39, 0, 0], [0, -1.39, 0], [0, 0, -2.3]]}]}, "ground_state": {"method": "r²SCAN", "program": "dft", "energy_above_hull_meV_per_atom": 21, "magnetic_order": "none"}, "notes_on_the_results": {"notes": ["Where the gap without exact exchange is narrow or closed, as it is here, HSE06's electronic permittivity can be far off."]}, "run_times": {"this_property": ["HSE06 single point (6 atoms, 108 k-points): 18 s on 16 vCPUs (Intel Xeon).", "HSE06 DFPT permittivity and Born charges with their ground state (6 atoms, 108 k-points, further k-points of its own for the field's response): 68 s on 16 vCPUs (Intel Xeon).", "Together these used 23 vCPU-minutes."]}}